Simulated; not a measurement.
{"formula": "Sr3FeTc2O9", "space_group": "P-3m1", "property": "magnetic ground state among collinear orders", "method": {"name": "r²SCAN+U (U = 2.5 eV on Fe)", "program": "dft", "known_error": "On oxides and halides with a U in our tests, it told rightly whether a magnet has a net moment or is an antiferromagnet in 158 of 184, missed measured ordered moments by 0.3 μB on average, and gave an order to 10 of 11 that really have none. Its competing phases and elements may have used any of our builds. Put on one zero, their energies agreed within 0.13 meV per atom in nine of ten, but about one magnetic run in fifty ended in another state."}, "notes": ["The moments are spins alone, and a site's is that within a sphere whose radius is about 0.4 of its atom's shortest bond. That holds only a third to three quarters of a 4d or 5d ion's spin."], "caution": "Some of these results are doubtful; see the notes after them.", "values": {"magnetic_order": "antiferromagnetic", "kind_of_order_is_decided_in_this_method": true, "net_moment_μB_per_formula_unit": 0.0, "site_moments_μB": {"Fe": [3.93, -3.93], "Tc": [1.15, -1.15]}, "list_of_orders": [{"order": "the ground state's order (spins opposed in none of the Fe–Fe pairs at 5.56 Å and all at 6.80 Å)", "energy_meV_per_magnetic_atom": -200}, {"order": "parallel spins on Fe with Tc opposed", "energy_meV_per_magnetic_atom": -165}, {"order": "spins opposed in 2/3 of the Fe–Fe pairs at 5.56 Å and none at 6.80 Å", "energy_meV_per_magnetic_atom": -148}, {"order": "spins opposed in 2/3 of the Fe–Fe pairs at 5.56 Å and all at 6.80 Å", "energy_meV_per_magnetic_atom": -100}, {"order": "parallel spins (0.3 μB on Tc)", "energy_meV_per_magnetic_atom": 0}]}, "structure": {"cell": {"a": 5.572, "c": 6.827}, "sites": [["Sr", "1a", 0, 0, 0], ["Sr", "2d", "1/3", "2/3", 0.3398], ["Fe", "1b", 0, 0, 0.5], ["Tc", "2d", "1/3", "2/3", 0.8315], ["O", "3e", 0.5, 0, 0], ["O", "6i", 0.1685, 0.8315, 0.6691]], "relaxed_in": "r²SCAN+U (U = 2.5 eV on Fe)", "starting_structure": "a calculated one from the Alexandria database"}, "ground_state": {"method": "r²SCAN+U", "program": "dft", "energy_above_hull_meV_per_atom": 0}, "notes_on_the_results": {"notes": ["By their coarse meshes of k-points, the list's energies can be several meV off.", "Spins are opposed in all of the Fe–Tc pairs at 3.93 Å and in all of the Tc–Tc pairs at 3.95 Å. The spins form alternating (001) layers, 2.3 Å apart. The pairs that O bridges at over 140° are Fe–O–Tc at 3.93 Å (180°), all opposed; and Tc–O–Tc at 3.95 Å (180°), all opposed.", "This is the lowest state found from 14 collinear starts. The list's distances and energies, per Fe or Tc atom, are from rougher runs with fewer k-points, on the structure relaxed from parallel spins. With the two compared states relaxed and with the full k-points, this state lies 121 meV per Fe or Tc atom below the state whose large Fe spins are parallel. The list leaves out further states, from −152 up.", "The electrons with a U may settle in several states, and this is the lowest that a search found in this cell. A run that starts from free atoms' orbitals, with high parallel spins, ends instead in another metallic state. That lies 5 meV per atom above the lowest state that a search of the orbitals finds, with both on a starting guess that a learned potential had relaxed and DFT hadn't.", "The ground state's Fermi level lies about 0.2 eV below a gap of about 1.2 eV, with 2 holes between them for every 30 atoms.", "The crystal comes out as a metal with its U, which suits insulators: a U favours moments, and an order of charges or orbitals that would open a gap can be missed."]}}